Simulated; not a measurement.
{"formula": "NaAm(CO3)2", "space_group": "Pmc2_1", "property": "band gap", "method": {"name": "HSE06, without phonons or spin–orbit coupling", "program": "our DFT code", "known_error": "We have no test on such magnets, and in our tests on four magnetic dioxides of actinides HSE06 missed the measured gap by 0.3 eV on average."}, "notes": ["Whether the gap is direct is judged in the zone of the magnetic cell, which is twice as large as the crystal's primitive cell and folds its bands.", "With americium this gap may depend on the code: in our one test, of its diiodide, VASP's was 0.4 eV narrower than our DFT code's.", "Spin–orbit coupling, which is left out, splits a partly filled f shell, and may change this gap markedly.", "The remaining notes are on the crystal's structure and ground state.", "Nearly all the compounds of Am from which the hull is built are copies of like elements' compounds, so a missing competing phase is likelier than usual.", "A partly filled 5f shell has several states in r²SCAN, and a calculation can end in one that is up to 0.1 eV per atom above the lowest, with another gap and another ranking of the magnetic orders. In our tests against measurement, r²SCAN bound trivalent americium too weakly, by about 0.8 eV for each Am atom, and tetravalent by 0.4. So it can make americium divalent where it really isn't.", "The ground state's moments on americium are the spins alone, without the orbital moments that spin–orbit coupling brings. In trivalent americium, the usual kind, the orbital moment cancels the spin, so americium may really have no moment.", "r²SCAN puts the filled 5f levels of americium too high and the empty ones too low, so the real gap may be much wider than r²SCAN's, as it was by 1.5 to 2 eV in our tests of three dioxides.", "r²SCAN can choose the wrong magnetic order, or give one to a crystal that really has none."], "caution": "The crystal's structure or ground state is in some doubt; see the notes after the results.", "structure": {"cell": {"a": 5.119, "b": 6.366, "c": 7.08}, "sites": [["Na", "2a", 0, 0.0275, 0], ["Am", "2b", 0.5, 0.3625, 0.3068], ["C", "2a", 0, 0.4711, 0.9694], ["C", "2b", 0.5, 0.081, 0.7172], ["O", "2a", 0, 0.3483, 0.3892], ["O", "2b", 0.5, 0.2649, 0.6435], ["O", "4c", 0.2204, 0.3814, 0.0031], ["O", "4c", 0.2875, 0.0181, 0.253]], "relaxed_in": "r²SCAN", "starting_structure": "a guess, made by putting other elements into another crystal's structure, with its cell estimated from like compounds, by learned potentials and a fit to DFT's volumes"}, "values": {"band_gap_eV": 3.2, "gap_type": "indirect", "least_direct_gap_eV": 3.39, "band_gap_with_spin_orbit_eV": null}, "ground_state": {"method": "r²SCAN", "program": "our DFT code", "energy_above_hull_meV_per_atom": 0, "band_gap_eV": 0.6, "band_gap_with_spin_orbit_eV": 0.46, "magnetic_order": "antiferromagnetic"}, "notes_on_the_results": {"notes": ["HSE06 with spin–orbit coupling isn't set up here for magnets. The change that the coupling makes in r²SCAN would leave a gap of 3.06 eV, but what it does to this partly filled shell there needn't hold in HSE06.", "The remaining notes are on the crystal's structure and ground state.", "The ground state's band edges weren't searched for again with spin–orbit coupling, so its gap with that may be too wide."]}, "run_times": {"this_property": ["Our DFT code, HSE06 single point with band energies, 2 runs (40 atoms, 16 k-points, bands at 5 k-points, spin-polarised): 18 to 22 min each on 16 vCPUs (Intel Xeon).", "Our DFT code, PBEsol+U single point, 2 runs (40 atoms, 6 k-points, spin-polarised): 39 s to 2.3 min each on 4 vCPUs (Intel Xeon).", "Our DFT code, PBEsol+U single point (40 atoms, 6 k-points, spin-polarised): 63 s on 16 vCPUs (Intel Xeon).", "Our DFT code, PBEsol+U search for the lowest filling of the orbitals (40 atoms, 6 k-points, spin-polarised, light settings): 7.8 min on 4 vCPUs (Intel Xeon).", "Together these used 12 vCPU-hours."]}}